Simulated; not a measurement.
{"formula": "SrLa2SnN", "space_group": "P4/mmm", "property": "orbital make-up of the electronic states", "method": {"name": "r²SCAN+rVV10, with Löwdin's projections of the states", "program": "our DFT code", "known_error": "In our tests on 61 crystals, our DFT code and VASP agreed within 0.05 eV on a centre and 1 point on a share nine times in ten, but another choice of orbitals often changes a share by 10 to 60% of itself, and typically moves a centre by 0.1 eV, or by 0.3 for an early metal's d and 0.7 for a metal's p."}, "notes": ["Our DFT code projects the states on free atoms' orbitals, made orthogonal by Löwdin's method, and our own script averages over energy, so counts and shares are approximate.", "A shell's centre is the mean energy of the middle 80% of its filled states, over all its element's atoms, and its marks are the means around their 10% and 90% points. Its count includes its share of the bonds, so a formally empty shell has one too.", "What a shell has below the lowest energy that is counted, as in the 2s bands of N, O and F, is left out, so its count can be short.", "Energies are from the Fermi level, and states are counted down to −12 eV, or −17 for Sn 5s. A shell may have gaps between its marks, so its centre is a mean and needn't be a level. Weight in a distant band can pull a mark far out, and the centre too.", "Densities of states are of both spins, and are converged to about 5%, except beside narrow peaks and in dips. Those at the Fermi level are averaged over about 0.1 eV, so beside a steep edge they take in its tail.", "The rest of the states lies in shells that aren't named, such as most elements' outer s, or in no orbital, as between the atoms. Most metals' empty p shells aren't projected on, so their neighbours' counts and shares take in part of that weight.", "The empty d shell of Sr is projected on for the shares, and not for the counts.", "The d shells of Sr and La are wide enough to take in part of the neighbours' states, so their weight in the filled states and at the Fermi level can be too high.", "The f shell of La is empty in the free atom, so its count is mixed in from other states, and its weight in the filled states and at the Fermi level depends much on the projection.", "These states are calculated without spin–orbit coupling, which would split Sn 5p."], "values": {"filled_shells": {"La 5d": {"electrons_per_atom": 1.9, "centre_eV": -2.22, "lower_mark_eV": -4.9, "upper_mark_eV": -0.3}, "La 4f": {"electrons_per_atom": 0.2, "centre_eV": -2.19, "lower_mark_eV": -3.6, "upper_mark_eV": -0.6}, "Sn 5s": {"electrons_per_atom": 1.5, "centre_eV": -7.26, "lower_mark_eV": -7.5, "upper_mark_eV": -6.9}, "Sn 5p": {"electrons_per_atom": 3.4, "centre_eV": -1.92, "lower_mark_eV": -2.7, "upper_mark_eV": -1.4}, "N 2p": {"electrons_per_atom": 4.1, "centre_eV": -3.08, "lower_mark_eV": -4.0, "upper_mark_eV": -2.0}}, "states_at_the_fermi_level_per_eV_per_atom": 0.44, "mean_states_per_eV_per_atom_in_ranges_from_the_fermi_level": {"−1.5 to 0 eV": 0.26, "−0.3 to 0 eV": 0.36, "0 to 0.3 eV": 0.56, "0 to 1.5 eV": 0.98}, "shares_at_the_fermi_level_percent": {"La 5d": 68, "Sr 4d": 14, "La 4f": 7, "Sn 5p": 5, "N 2p": 1, "the rest": 4}, "states_at_the_fermi_level_per_eV_per_atom_of_its_element": {"Sr 4d": 0.3, "La 5d": 0.76, "La 4f": 0.079, "Sn 5s": 0.006, "Sn 5p": 0.12, "N 2p": 0.032}}, "structure": {"cell": {"a": 5.075, "c": 5.201}, "sites": [["Sr", "1a", 0, 0, 0], ["La", "2e", 0, 0.5, 0.5], ["Sn", "1c", 0.5, 0.5, 0], ["N", "1b", 0, 0, 0.5]], "relaxed_in": "r²SCAN+rVV10", "starting_structure": "a calculated one from the Alexandria database"}, "ground_state": {"method": "r²SCAN+rVV10", "program": "our DFT code", "energy_above_hull_meV_per_atom": 24, "magnetic_order": "none"}, "notes_on_the_results": {"notes": ["Within 1.5 eV of the Fermi level the density of states, per eV and atom and averaged over about 0.1 eV, is highest (1.52) at +1.20 eV. Within 1.5 eV of the Fermi level it is lowest (0.045) at −0.90 eV."]}, "run_times": {"this_property": ["Our DFT code, r²SCAN+rVV10 single point with density of states, 2 runs (5 atoms, 7×7×7 k-mesh, 13×13×13 k-mesh for the density of states): 28 to 30 s each on 4 vCPUs (AMD EPYC).", "Of these, the runs added for the analysis of the shells (methods run: r²SCAN+rVV10) used 2.0 vCPU-minutes.", "Of these, the runs added for the analysis of the Fermi level (methods run: r²SCAN+rVV10) used 1.9 vCPU-minutes.", "A calculation may also rest on runs that weren't added for it."]}}